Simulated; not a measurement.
{"formula": "YPd2F8", "space_group": "C2/m", "property": "plasma frequency and Fermi velocity", "method": {"name": "r²SCAN", "program": "The DFT code and BoltzTraP2 26.3.1", "known_error": "In our tests on 28 metals, its plasma frequencies missed the measured ones by 13% in the median and were mostly too high, most of all in the magnets Fe and FeSn, at 1.7 and 2.6 times the measured."}, "notes": ["BoltzTraP2 interpolated the bands from 1025 irreducible k-points. The sums over the Fermi surface are at 300 K, without spin–orbit coupling. The plasma frequency is Drude's, unscreened. All electrons are taken to have one mean free path λ, which isn't calculated. Correlations that make electrons heavier are left out.", "These are the figures of the magnetic order that is given, and can change much with that order.", "The remaining notes are on the crystal's structure and ground state.", "Without a U, r²SCAN can turn an insulating oxide or halide with moments into a metal.", "r²SCAN can give a metal moments that are too large, or that the real one lacks, and can choose the wrong order."], "caution": "Some of these results are doubtful; see the notes after them.", "values": {"plasma_frequency_eV": 1.78, "rms_fermi_velocity_1e5_m_per_s": 4.07, "resistivity_times_mean_free_path_1e-16_ohm_m2": 62.9, "lowest_plasma_frequency_eV": 0.04, "highest_plasma_frequency_eV": 3.08, "resistivity_times_mean_free_path_along_best_axis_1e-16_ohm_m2": 21.0, "resistivity_times_mean_free_path_along_worst_axis_1e-16_ohm_m2": null}, "structure": {"cell": {"a": 9.282, "b": 7.097, "c": 4.913, "beta": 99.37}, "sites": [["Y", "2a", 0, 0, 0], ["Pd", "4i", 0.3792, 0, 0.738], ["F", "4i", 0.1666, 0, 0.7388], ["F", "4i", 0.4099, 0, 0.2527], ["F", "8j", 0.1188, 0.2224, 0.2506]], "relaxed_in": "r²SCAN", "starting_structure": "a calculated one from the Alexandria database"}, "ground_state": {"method": "r²SCAN", "program": "dft", "energy_above_hull_meV_per_atom": 111, "magnetic_order": "antiferromagnetic"}, "notes_on_the_results": {"notes": ["The plasma frequency is 3.08 eV along c, 0.05 along b and 0.04 normal to the bc plane, with a root mean square of 1.78. On their own k-mesh, these sums have 0.11 states per eV and atom at the Fermi level.", "The resistivity times λ is 21.0 × 10⁻¹⁶ Ω m² along c, 94000 along b and over 100000 normal to the bc plane, with a harmonic mean of 62.9. A product of over 999 isn't given as a value, since it is only rough, and the k-mesh's noise can make it far too low.", "A plasma frequency under 0.2 eV may be mostly the k-mesh's noise.", "Its free electrons move almost only along one direction. Such a metal often opens a gap by a Peierls distortion, which needs a larger cell or less symmetry than the relaxation allows.", "The remaining notes are on the crystal's structure and ground state.", "The ground state's Fermi level lies about 0.5 eV below a gap of about 0.4 eV, with 1 hole between them for every 11 atoms."]}, "run_times": {"this_property": ["r²SCAN single point with band energies, 6 runs (11 atoms, 600 k-points, spin-polarised): from 36 s (bands at 139 k-points) to 53 s (bands at 513 k-points) on 16 vCPUs (AMD EPYC), summing to 4.8 min.", "BoltzTraP2, band interpolation and Boltzmann transport, 3 runs (11 atoms, 4 bands): from 3 s (139 irreducible k-points) to 7 s (1,025 irreducible k-points) on 4 vCPUs (AMD EPYC), summing to 14 s.", "Together these used 78 vCPU-minutes."]}}